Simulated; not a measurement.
{"formula": "Sn5SbTe4", "space_group": "I4/m", "property": "Bader charges", "method": {"name": "r²SCAN+rVV10, with Bader's analysis of the density", "program": "our DFT code", "known_error": "In our tests on over 100 crystals, our DFT code's and VASP's mean charges of an element differed by 0.01 e in the median, and by about 0.3 e at most, in perchlorates, where our DFT code's match a calculation with all the electrons."}, "notes": ["A Bader charge is not an oxidation state: in a salt it's usually smaller, and in an alloy it also counts how the atoms share the space.", "Our own script averages the atoms' charges, and gives any maximum of the density on a bond between two like atoms of a non-metal or metalloid to those atoms.", "Electrons between the atoms, as in an electride, count as an atom's unless the density has a maximum there.", "The values leave out spin–orbit coupling."], "structure": {"cell": {"a": 9.938, "c": 6.244}, "sites": [["Sn", "2a", 0, 0, 0], ["Sn", "8h", 0.2094, 0.4007, 0], ["Sb", "2b", 0, 0, 0.5], ["Te", "8h", 0.1003, 0.7, 0]], "relaxed_in": "r²SCAN+rVV10", "starting_structure": "a calculated one from the Alexandria database"}, "values": {"mean_charges_e": {"Sn": 0.62, "Sb": -0.51, "Te": -0.65}, "mean_basin_volumes_Å3": {"Sn": 25.6, "Sb": 33.9, "Te": 36.6}}, "ground_state": {"method": "r²SCAN+rVV10", "program": "our DFT code", "energy_above_hull_meV_per_atom": 16, "magnetic_order": "none"}, "run_times": {"this_property": ["Our DFT code, r²SCAN+rVV10 single point with Bader charges (10 atoms, 320 k-points): 11 s on 16 vCPUs (AMD EPYC)."]}}